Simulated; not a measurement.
{"step": "C2H2* → 2 CH*", "face": "MnP-type RhSi(011)", "about": "Part of a network of reactions for the thermal atomic layer deposition of RhSi on itself. The slab was cut from the crystal at rev-vdW-DF2's lattice (a = 5.570, b = 3.107, c = 6.393 Å), and is 7.0 Å thick, with its lowest 50% of atoms held and Si outermost. In rev-vdW-DF2 it had the lowest surface energy of 38 endings of 9 low-index faces that aren't polar, each in its smallest cell, at chemical potentials midway between those of the film's equilibria with its two neighbouring solids. In rev-vdW-DF2's tests of this slab with Cl, CO and an adatom, a finer k-mesh than the energies' moved an energy of adsorption by up to 0.02 eV (1.2%), and more held layers by 0.05 eV (3.8%), where the percentages are of those energies' mean size. The film is taken to be this form of the crystal, though it may grow in another, or be amorphous.", "method": "Plane-wave PAW DFT in our DFT code. rev-vdW-DF2 made the structures and vibrations, from starts that learned potentials proposed, and r²SCAN+rVV10, optB88-vdW and RPBE are single points on those structures. optB88-vdW is close kin to rev-vdW-DF2, so their agreement shows little, and RPBE has no dispersion, so it binds large fragments too weakly. A star marks what is adsorbed. Each fragment is alone in its cell on a clean face, where a film that grows is crowded and rough. Energies are electronic, with no zero-point energy unless they say so. The slab is Rh48Si48, with its lowest 48 atoms held, in a cell of 1.58 nm² by 22.5 Å, with a dipole correction. Its k-mesh is 2×2 shifted for structures and 2×2 shifted for energies, which are extrapolated from a Gaussian smearing of 0.2 eV. Each energy had a search for lower electronic states. rev-vdW-DF2's also tested for a magnet, and the other methods have spin only where it found one. Wavenumbers are with the slab held still, so by the reduced mass the stretch of a bond to one of its atoms is too low, by up to about half where that atom is much the lighter. Reactants and products are each at their lowest found, and apart, from runs that aren't among those timed here. Free molecules and solids were relaxed in rev-vdW-DF2 too, in cells and meshes of their own, and each method has one cutoff for them and the slab. Atoms count as bonded within 1.22 times the sum of their covalent radii plus 0.1 Å, and hollows of different stacking aren't told apart.", "search": "The learned potential PET-MAD began 18 scans and 40 guesses with the bonds half made, and refined the lowest, which it also tried at 24 other places. Another learned potential climbed from 32 copies of the lowest tops. DFT tried 4 of the lowest paths, and a lower one may exist. Moves between sites and conformers are taken to be faster than the step. One calculator jumped between all these structures, which is the likely cause of any warning on its trajectory's energy.", "known_errors": ["Against 15 barriers of small molecules on Ru, Rh, Ir and NiAl, derived from measurements (three are those of functionals that match molecular beams, one of them RPBE), the mean absolute error was 0.41 eV (46% of the mean size) in rev-vdW-DF2, 0.50 (55%) in r²SCAN+rVV10, 0.35 (39%) in optB88-vdW and 0.16 (18%) in RPBE. On average rev-vdW-DF2 put the 7 from the gas 0.56 eV (77%) too low, the 5 splittings on the surface 0.29 eV (31%) too low and the 3 recombinations 0.28 eV (22%) too high. In rev-vdW-DF2, 29 differences between them of over 0.2 eV (0.87 on average) were 58% off, and 86% had the right sign. So rev-vdW-DF2 missed our pass mark (0.2 eV and 25%, with differences under 50% off and 85% right in sign). RPBE met it. Trends between faces are barely tested. No measured case had a halogen, a precursor or a large ligand, or was on Mo or a silicide.", "A random 162 steps were searched again on PET-MAD alone, about three times as hard and from another seed. In rev-vdW-DF2 its top was over 0.1 eV lower (about 14% of a typical barrier) in 24, and that much higher in 11. Only 10 of the lower ones were converged saddles that lead to the products, and those were at most 0.5 eV lower.", "As a test of the program alone, VASP made r²SCAN+rVV10 single points on the same structures for 1099 steps of smaller fragments without spin. Its barriers differed from our DFT code's by a mean 0.004 eV (0.6% of their mean size), and by at most 0.03."], "outcome": "The top is a saddle that was converged on DFT's forces, with a negative curvature along its mode. DFT relaxations from its two sides gave the structures before and after it. Those could stop at 0.05 eV/Å, so either may be a shelf and no true minimum.", "top_above_the_reactants_eV": {"rev-vdW-DF2": 2.44, "r²SCAN+rVV10": 2.6, "optB88-vdW": 2.51, "RPBE": 2.6, "range": "0.16 eV, 6% of their mean size (0.16 eV without RPBE)"}, "top_above_the_free_molecule_eV": {"rev-vdW-DF2": 0.25, "r²SCAN+rVV10": 0.2, "optB88-vdW": 0.37, "RPBE": 0.98, "range": "0.78 eV, 173% of their mean size (0.17 eV without RPBE)", "signs": "agree"}, "reaction_energy_eV": {"rev-vdW-DF2": 1.62, "r²SCAN+rVV10": 1.61, "optB88-vdW": 1.77, "RPBE": 1.66, "range": "0.16 eV, 10% of their mean size (0.16 eV without RPBE)", "signs": "agree"}, "rates": {"about": "By transition-state theory, at kT/h over the highest in free energy of the top and the two sides, with no tunnelling, diffusion or count of equivalent paths. Where two fragments meet, a constant is per site, and is to be multiplied by both coverages. The adsorbate's atoms vibrate harmonically on a rigid slab, with imaginary modes and those under 50 cm⁻¹ raised to that, which understates the entropy of what is loosely bound.", "°C": [200, 300, 400], "forward": {"rev-vdW-DF2_zero_point_change_to_the_top_eV": -0.1, "rev-vdW-DF2_prefactor_over_the_top_at_300_°C_per_s": "8.8e+12", "log10_rate_constant_per_s": {"rev-vdW-DF2": [-12.1, -7.6, -4.5], "r²SCAN+rVV10": [-13.8, -9.1, -5.7], "optB88-vdW": [-12.8, -8.2, -5.0], "RPBE": [-13.7, -9.0, -5.7], "range": [1.7, 1.5, 1.2], "range_without_RPBE": [1.7, 1.5, 1.2]}}, "backward": {"rev-vdW-DF2_zero_point_change_to_the_top_eV": 0.02, "rev-vdW-DF2_prefactor_over_the_top_at_300_°C_per_s": "4.5e+12", "log10_rate_constant_per_s": {"rev-vdW-DF2": [3.7, 5.3, 6.4], "r²SCAN+rVV10": [1.8, 3.7, 5.0], "optB88-vdW": [4.6, 6.0, 7.0], "RPBE": [2.4, 4.2, 5.5], "range": [2.8, 2.3, 2.0], "range_without_RPBE": [2.8, 2.3, 2.0]}}, "from_the_gas": {"about": "Of an ideal gas that is trapped at every collision, and then either leaves or takes this step, on 15 sites a nm².", "collisions_per_site_and_s_at_10_Pa": [16000.0, 14000.0, 13000.0], "log10_chance_per_collision": {"rev-vdW-DF2": [-6.8, -6.3, -5.9], "r²SCAN+rVV10": [-6.3, -5.9, -5.5], "optB88-vdW": [-8.1, -7.4, -6.8], "RPBE": [-14.6, -12.7, -11.4], "range": [8.3, 6.8, 5.9], "range_without_RPBE": [1.8, 1.5, 1.3]}}}, "in_rev-vdW-DF2": {"apart": {"C2H2*": "C to 1 Rh and 1 Si (×2)", "CH*": "C to 2 Rh and 2 Si"}, "along_the_path": {"before": {"eV_against_the_top_on_the_structures_mesh": -2.35, "parting_C1–C3_Å": 1.42, "bonded": "C to 1 Rh and 1 Si (×2)"}, "top": {"eV_against_the_top_on_the_structures_mesh": 0.0, "parting_C1–C3_Å": 1.99, "bonded": "C to 2 Rh and 1 Si (×2)"}, "after": {"eV_against_the_top_on_the_structures_mesh": -0.27, "parting_C1–C3_Å": 2.53, "bonded": "C to 2 Rh and 1 Si (×2)"}}, "at_the_top": {"bonds_to_the_slab_Å": {"C1–Si(s)": [1.83], "C1–Rh(s)": [2.1, 2.29], "C3–Si(s)": [1.82], "C3–Rh(s)": [2.11, 2.19]}, "own_bonds_Å": {"C1–H2": 1.09, "C3–H4": 1.09}, "bader_charge_e": -1.77, "bader_charges_e": {"C1": -0.94, "H2": 0.08, "C3": -1.02, "H4": 0.1}, "work_function_eV": {"clean": 4.84, "with_it": 4.62}, "d_band_centre_of_the_bonded_atoms_when_clean_eV": -2.07, "largest_move_of_a_slab_atom_Å": 0.64, "wavenumbers_cm-1": "388i 305 379 439 590 604 640 775 871 913 3059 3086", "structure_Å": "C1 0.00 0.00 0.90; H2 -0.50 0.51 1.73; C3 -0.45 -1.93 1.00; H4 -0.36 -1.86 2.09; Rh(s) -1.01 -0.86 -0.73; Rh(s) 0.54 1.65 -0.58; Si(s) 1.69 -0.54 0.47; Rh(s) 1.02 -2.71 -0.41; Si(s) -1.38 -3.25 0.17"}}, "notes": ["No barrier was sought between the gas and its adsorbed state."], "run_times": ["a search for a fragment's poses with the learned potential PET-MAD (100 atoms): 215 s on 16 vCPUs (AMD EPYC).", "a search for a step's saddles with the learned potential PET-MAD (100 atoms): 1,249 s on 16 vCPUs (AMD EPYC).", "rev-vdW-DF2 search for a saddle and its ends in our DFT code, with the learned potential PET-MAD choosing the steps, 2 runs (100 atoms): 774 to 816 s each on 16 vCPUs (AMD EPYC, Intel Xeon).", "rev-vdW-DF2 relaxation of a slab in our DFT code (96 atoms): 34 s on 16 vCPUs (AMD EPYC).", "rev-vdW-DF2 single point on a slab in our DFT code, with a search for lower electronic states, 3 runs (96 to 100 atoms): 20 to 224 s each on 16 vCPUs (AMD EPYC).", "r²SCAN+rVV10 single point on a slab in our DFT code, with a search for lower electronic states, 2 runs (96 to 100 atoms): 98 to 142 s each on 16 vCPUs (AMD EPYC).", "optB88-vdW single point on a slab in our DFT code, with a search for lower electronic states, 2 runs (96 to 100 atoms): 34 to 35 s each on 16 vCPUs (AMD EPYC).", "RPBE single point on a slab in our DFT code, with a search for lower electronic states, 2 runs (96 to 100 atoms): 19 to 37 s each on 16 vCPUs (AMD EPYC).", "searches for saddles and their ends with a learned potential, and not DFT (100 atoms): 22 s on one shared H100.", "rev-vdW-DF2 force constants of an adsorbate by finite differences in our DFT code (100 atoms): 614 s on 16 vCPUs (AMD EPYC)."]}